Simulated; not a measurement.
{"formula": "K2Co(H2P2O7)2·2H2O", "space_group": "P-1", "property": "orbital make-up of the electronic states", "method": {"name": "r²SCAN+U (U = 2.3 eV on Co), with Löwdin's projections of the states", "program": "our DFT code", "known_error": "In our tests on eleven compounds of Cr to Ni, VASP's U, which acts on other orbitals than our DFT code's, gave the d states 1 to 9 points more of the valence edge, in one made the lowest empty state another band's, and moved the d states' centre up by up to 0.4 eV and the anion's p down by up to 0.6 in the five where those were compared, while another choice of orbitals often changes a share by 10 to 60% of itself."}, "notes": ["Our DFT code projects the states on free atoms' orbitals, made orthogonal by Löwdin's method, and our own script averages over energy, so counts and shares are approximate.", "A shell's centre is the mean energy of the middle 80% of its filled states, over all its element's atoms, and its marks are the means around their 10% and 90% points. Its count includes its share of the bonds, so a formally empty shell has one too.", "What a shell has below the lowest energy that is counted, as in the 2s bands of N, O and F, is left out, so its count can be short.", "Energies are from the valence-band top, and states are counted down to −12 eV, or −17 for K 3p. A shell may have gaps between its marks, so its centre is a mean and needn't be a level. Weight in a distant band can pull a mark far out, and the centre too.", "The U lowers the filled states of the shell that it acts on and raises the empty ones, so these figures depend on its size.", "The shares of the highest filled and the lowest empty state are means over any states that are degenerate with them. Those within 0.3 eV can differ, since a flatter band nearby can outweigh that state.", "The rest of the states lies in shells that aren't named, such as most elements' outer s, or in no orbital, as between the atoms. Most metals' empty p shells aren't projected on, so their neighbours' counts and shares take in part of that weight.", "The remaining notes are on the crystal's structure and ground state.", "In our tests on oxides, the gap in r²SCAN with a U missed measured ones by 0.5 eV on average, and was about as often too wide as too narrow.", "r²SCAN+U can choose the wrong magnetic order, or give one to a crystal that really has none."], "caution": "The crystal's structure or ground state is in some doubt; see the notes after the results.", "structure": {"cell": {"a": 6.84, "b": 7.387, "c": 7.556, "alpha": 80.02, "beta": 72.37, "gamma": 82.78}, "sites": [["K", "2i", 0.3881, 0.7586, 0.2001], ["Co", "1a", 0, 0, 0], ["H", "2i", 0.1272, 0.1761, 0.6424], ["H", "2i", 0.1124, 0.3143, 0.7838], ["H", "2i", 0.2501, 0.4513, 0.0308], ["H", "2i", 0.4477, 0.2267, 0.4277], ["P", "2i", 0.1786, 0.2226, 0.2558], ["P", "2i", 0.2499, 0.6863, 0.74], ["O", "2i", 0.0496, 0.2086, 0.7668], ["O", "2i", 0.063, 0.7345, 0.6469], ["O", "2i", 0.2075, 0.1024, 0.1071], ["O", "2i", 0.2424, 0.8215, 0.8694], ["O", "2i", 0.2411, 0.487, 0.8308], ["O", "2i", 0.2655, 0.1447, 0.4157], ["O", "2i", 0.2669, 0.4141, 0.1631], ["O", "2i", 0.4345, 0.7092, 0.5585]], "relaxed_in": "r²SCAN+U (U = 2.3 eV on Co)", "starting_structure": "a measured one from the Crystallography Open Database"}, "values": {"filled_shells": {"K 3p": {"electrons_per_atom": 6.0, "centre_eV": -11.84, "lower_mark_eV": -11.9, "upper_mark_eV": -11.8}, "Co 3d": {"electrons_per_atom": 7.2, "centre_eV": -1.98, "lower_mark_eV": -5.0, "upper_mark_eV": -0.1}, "H 1s": {"electrons_per_atom": 0.4, "centre_eV": -7.94, "lower_mark_eV": -9.8, "upper_mark_eV": -5.1}, "P 3p": {"electrons_per_atom": 1.1, "centre_eV": -6.27, "lower_mark_eV": -9.9, "upper_mark_eV": -3.1}, "O 2p": {"electrons_per_atom": 5.0, "centre_eV": -3.95, "lower_mark_eV": -8.1, "upper_mark_eV": -1.6}}, "shares_within_0.3_eV_of_the_valence_band_top_percent": {"Co 3d": 83, "O 2p": 15, "the rest": 1}, "shares_within_0.3_eV_of_the_conduction_band_bottom_percent": {"Co 3d": 96, "O 2p": 2, "the rest": 1}, "shares_of_the_highest_filled_state_percent": {"Co 3d": 78, "O 2p": 20, "the rest": 1}, "shares_of_the_lowest_empty_state_percent": {"Co 3d": 96, "O 2p": 2, "the rest": 1}, "other_spins_edge_below_the_valence_band_top_eV": 0.55, "other_spins_edge_above_the_conduction_band_bottom_eV": 0.91, "top_and_bottom_have_opposite_spins": false}, "ground_state": {"method": "r²SCAN+U", "program": "our DFT code", "energy_above_hull_meV_per_atom": 0, "magnetic_order": "ferromagnetic", "kind_of_order_is_decided_in_this_method": false}, "notes_on_the_results": {"notes": ["The highest energy at which K 3p holds most of the states is −11.76 eV, and the next band begins 0.35 eV above that.", "The remaining notes are on the crystal's structure and ground state.", "The magnetic order is undecided, since the lowest states are too close to rank with confidence.", "The electrons with a U may settle in several states, and this is the lowest that a search found in this cell."]}, "run_times": {"this_property": ["Our DFT code, r²SCAN+U single point with density of states (31 atoms, 4×4×4 k-mesh, 576-point k-mesh for the density of states, spin-polarised): 3.0 min on 16 vCPUs (AMD EPYC)."]}}